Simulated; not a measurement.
{"formula": "MgSiAsP", "space_group": "Cc", "property": "pair of antisites", "of": {"defect": "Mg and Si on each other's sites", "charge": 0}, "method": {"name": "r²SCAN supercell, relaxed in a fixed cell", "program": "dft", "known_error": "It wasn't checked against measurement; in our tests larger cells changed it by up to 0.52 eV, and may change it by more where the two atoms aren't neighbours or leave their sites."}, "notes": ["Two nearby atoms of unlike elements, from among As, Mg and Si, were exchanged in a supercell of 64 atoms that repeats every 11.6 Å, and all atoms were relaxed in the fixed cell.", "Only the neutral defect was calculated, though in a crystal with a gap a charged one may cost less.", "The remaining notes are on the crystal's structure and ground state.", "The gap in r²SCAN is typically 20 to 30% too narrow, by our tests."], "structure": {"cell": {"a": 8.232, "b": 8.232, "c": 6.594, "beta": 127.78}, "sites": [["Mg", "4a", 0, 0.1317, 0], ["Si", "4a", 0.0118, 0.3802, 0.4996], ["As", "4a", 0.1519, 0.1429, 0.7494], ["P", "4a", 0.1127, 0.3969, 0.2502]], "relaxed_in": "r²SCAN", "starting_structure": "a calculated one from the Open Quantum Materials Database"}, "values": {"energy_to_exchange_two_nearby_atoms_eV": 1.91}, "ground_state": {"method": "r²SCAN", "program": "dft", "energy_above_hull_meV_per_atom": 2, "magnetic_order": "none"}, "notes_on_the_results": {"notes": ["The cheapest pair is Mg–Si (4.02 Å), whose exchange takes 1.91 eV.", "The mean distance to the atoms that were nearest to each site goes from 2.58 to 2.38 Å with Si on Mg's site (2 As and 2 P, which end at 2.25 to 2.48 Å) and from 2.31 to 2.50 Å with Mg on Si's site (2 As and 2 P).", "The crystal's gap in r²SCAN is 1.53 eV, and the swap leaves no level deep in it, and no free electrons or holes. Its filled levels lie up to about 0.1 eV above the valence band.", "A learned potential (PET-OMat) gave DFT its first guesses, and found no other low minimum by pushing the atoms around this pair, leaving aside any in which it goes back. Also relaxed: Mg–Si (4.22 Å), 0.01 eV higher; Mg–Si (3.88 Å), 0.15 eV higher; Mg–Si (3.83 Å), 0.16 eV higher; Mg–Si (3.99 Å), 0.21 eV higher; Mg–Si (3.93 Å), 0.22 eV higher; As–Si (2.35 Å), 0.64 eV higher. A further pair was relaxed only with that potential, which puts As–Mg (2.61 Å) higher, though it can misrank them."]}, "run_times": {"this_property": ["The learned potential PET-OMat, relaxations of a supercell with an antisite pair (64 atoms, 8 defect positions): 55 s on 16 vCPUs (Intel Xeon).", "r²SCAN relaxation in a fixed cell, 8 runs (64 atoms, 9 k-points): from 37 s (4 steps) to 78 s (5 steps) on 16 vCPUs (AMD EPYC), summing to 7.2 min.", "r²SCAN single point, 16 runs (64 atoms): from 36 s (12 k-points) to 79 s (9 k-points, spin-polarised) on 16 vCPUs (AMD EPYC), summing to 15 min.", "r²SCAN single point, 2 runs (8 atoms): 8 s (72 k-points) and 12 s (96 k-points) on 4 vCPUs (AMD EPYC).", "Together these used 6.2 vCPU-hours.", "Its runs, timed or not, include those on the perfect crystal."]}}